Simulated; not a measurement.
{"formula": "CuMn5S8", "space_group": "F-43m", "property": "plasma frequency and Fermi velocity", "method": {"name": "r²SCAN", "program": "The DFT code and BoltzTraP2 26.3.1", "known_error": "In our tests on 28 metals, its plasma frequencies missed the measured ones by 13% in the median and were mostly too high, most of all in the magnets Fe and FeSn, at 1.7 and 2.6 times the measured."}, "notes": ["BoltzTraP2 interpolated the bands from 45 irreducible k-points. The sums over the Fermi surface are at 300 K, without spin–orbit coupling. The plasma frequency is Drude's, unscreened. All electrons are taken to have one mean free path λ, which isn't calculated. Correlations that make electrons heavier are left out.", "These are the figures of the magnetic order that is given, and can change much with that order.", "The remaining notes are on the crystal's structure and ground state.", "Without a U, r²SCAN can turn an insulating sulfide or selenide with moments into a metal, as r²SCAN did GaV₄S₈ in our tests, though most such metals had no gap in HSE06 either.", "r²SCAN can give a metal moments that are too large, or that the real one lacks, and can choose the wrong order.", "r²SCAN's large moments on Mn made several metals' volumes over 5% too large in our tests."], "caution": "The crystal's structure or ground state is in some doubt; see the notes after the results.", "structure": {"cell": {"a": 10.024}, "sites": [["Cu", "4a", 0, 0, 0], ["Mn", "4c", 0.25, 0.25, 0.25], ["Mn", "16e", 0.6257, 0.6257, 0.6257], ["S", "16e", 0.3845, 0.3845, 0.3845], ["S", "16e", 0.8681, 0.8681, 0.8681]], "relaxed_in": "r²SCAN", "starting_structure": "a calculated one from the Open Quantum Materials Database"}, "values": {"plasma_frequency_eV": 2.08, "rms_fermi_velocity_1e5_m_per_s": 2.63, "resistivity_times_mean_free_path_1e-16_ohm_m2": 34.1, "spin_polarisation_of_current_percent": 100}, "ground_state": {"method": "r²SCAN", "program": "dft", "energy_above_hull_meV_per_atom": 19, "magnetic_order": "ferrimagnetic"}, "notes_on_the_results": {"notes": ["The mean plasma frequency is 2.08 eV for the majority spin and 0.01 eV for the minority spin, which add in squares. In these sums the two spins have 0.43 and 0.00 states per eV and atom. With one relaxation time, the current's spin polarisation is 100%, in favour of the majority spin.", "The remaining notes are on the crystal's structure and ground state.", "Against the structure on which the magnetic orders were first compared, the lowest one's relaxation shifts atoms by up to 0.04 Å.", "The Mn ions lie on a symmetry axis and, by a rough count from the net moment, may have their d level partly filled, and no run started from a Jahn–Teller distortion that alternates from ion to ion. So r²SCAN could have missed a gap that needs such a distortion, or an order of the orbitals or charges."]}, "run_times": {"this_property": ["r²SCAN single point with band energies, 3 runs (14 atoms, 7×7×7 k-mesh, spin-polarised): from 15 s (bands at 20 k-points) to 84 s (bands at 320 k-points) on 16 vCPUs (AMD EPYC), summing to 2.0 min.", "BoltzTraP2, band interpolation and Boltzmann transport, 2 runs (14 atoms, 11 bands): 3 s (20 irreducible k-points) and 3 s (45 irreducible k-points) on 4 vCPUs (AMD EPYC).", "Together these used 32 vCPU-minutes."]}}